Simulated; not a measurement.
{"formula": "Rb2PdBr6", "space_group": "Fm-3m", "property": "dielectric response", "method": {"name": "r²SCAN perturbation theory for the field, and r²SCAN+rVV10 finite displacements for the vibrations, at 0 K", "program": "dft", "known_error": "In our tests against measurements, in r²SCAN, electronic permittivities under 5, in transition metals' compounds, were typically 10% off (4 crystals), and static ones under 20 were 4% off (85, mostly measured at room temperature)."}, "notes": ["In our tests on crystals that have gaps under 1.5 eV and no Pb or Bi, the electronic permittivity was up to 40% off.", "The indices and the reflectance, at normal incidence, hold well below the gap and above the vibrations, and the polarisability is by Clausius and Mossotti's relation.", "Tensors have x along a and y in the plane of a and b, and a Born tensor is that of the atom at its site's listed position, with a row for each direction of the field.", "The listed frequencies are harmonic, at Γ and transverse, with each degenerate set given once. Stability away from Γ wasn't calculated."], "caution": "Some of these results are doubtful; see the notes after them.", "values": {"static_permittivity": 7.5, "electronic_permittivity": 4.95, "ionic_permittivity": 2.55, "refractive_index": 2.23, "principal_refractive_indices": [2.226, 2.226, 2.226], "birefringence": 0.0, "reflectance_below_the_gap": 0.144, "electronic_polarisability_Å3_per_formula_unit": 37.2, "static_permittivity_tensor": [[7.5, 0, 0], [0, 7.5, 0], [0, 0, 7.5]], "electronic_permittivity_tensor": [[4.95, 0, 0], [0, 4.95, 0], [0, 0, 4.95]], "born_charges_e": [{"site": "Rb", "mean": 1.25}, {"site": "Pd", "mean": 1.05}, {"site": "Br", "mean": -0.59, "tensor": [[-1.66, 0, 0], [0, -0.06, 0], [0, 0, -0.06]]}], "infrared_active_frequencies_cm-1": [66, 122, 258], "permittivity_that_each_adds": [2.31, 0.09, 0.14], "other_optical_frequencies_cm-1": [29, 58, 85, 108, 170, 195], "highest_polar_longitudinal_frequency_cm-1": 262}, "structure": {"cell": {"a": 10.308}, "sites": [["Rb", "8c", 0.25, 0.25, 0.25], ["Pd", "4a", 0, 0, 0], ["Br", "24e", 0.241, 0, 0]], "relaxed_in": "r²SCAN+rVV10", "starting_structure": "a calculated one from the Materials Project"}, "ground_state": {"method": "r²SCAN+rVV10", "program": "dft", "energy_above_hull_meV_per_atom": 0, "magnetic_order": "none"}, "notes_on_the_results": {"notes": ["The least direct gap is only 0.60 eV in r²SCAN+rVV10, whose gaps are usually too narrow, so the electronic permittivity and the figures that grow with it may be too large. In our tests r²SCAN's ε∞ was 7% above measurement in GaAs, but 29% in Cu₂O, whose band edge has d states.", "Of the 2.55 that the ions add to the mean permittivity, 2.31 comes from the vibration at 66 cm⁻¹ (kinetic energy 75% Rb and 18% Br). The polar vibrations' mean frequency, weighted by what each adds and taken over inverse squares, is 68 cm⁻¹.", "The lowest optical vibration's kinetic energy is 100% Br, and the highest one's 69% Pd and 31% Br.", "The structure's symmetry forbids piezoelectricity.", "The remaining notes are on the crystal's structure and ground state.", "In our tests on compounds of Rh, Ir, Pd, Pt or Au with oxygen or a halogen, so narrow a gap in r²SCAN+rVV10 was typically 45 to 65% narrower than HSE06's, which may itself be too wide."]}, "run_times": {"this_property": ["r²SCAN+rVV10 finite-difference Γ-point phonons with their ground state (9 atoms, 5×5×5 k-mesh): 19 s on 16 vCPUs (AMD EPYC).", "r²SCAN DFPT permittivity and Born charges with their ground state (9 atoms, 5×5×5 k-mesh, further k-points of its own for the field's response): 14 s on 16 vCPUs (AMD EPYC).", "Together these used 8.8 vCPU-minutes."]}}